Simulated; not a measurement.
{"formula": "C22H18Ag4N4O8", "space_group": "P-1", "property": "relaxed structure and formation energy", "method": {"name": "r²SCAN+rVV10", "program": "dft", "known_error": "On molecular and organic crystals with hydrogen in our tests, none with a Hubbard U, it put 14 formation energies 0.1 eV per atom below their measured enthalpies, and made volumes 5% too small, on average. Its competing phases and elements may have used any of our builds. Put on one zero, their energies agreed within 0.13 meV per atom in nine of ten, but about one magnetic run in fifty ended in another state."}, "notes": ["The hull is built from a list of measured and predicted phases of these elements, in the same method. Most of those were relaxed by a learned potential and then loosely by DFT, which in a few left the potential's cell as it was.", "In our tests the cohesive energies of 22 transition metals missed by 0.4 eV per atom on average, and a compound carries its elements' errors in proportion.", "The formation energy leaves out zero-point energy, which matters with so much hydrogen.", "An organic compound can lie far above the hull and still keep, since its bonds change only over high barriers.", "The groups are judged by their atoms' distances, and leave out bonds to metals.", "A label such as Ag1 counts that element's sites, in the structure's order.", "The formation energy is relative to fcc Ag, graphite, O₂ molecules, N₂ molecules and H₂ molecules.", "Our list of phases has no other structure of this formula, so none was compared.", "r²SCAN+rVV10 puts Cu's and Ag's filled d levels too high, so such a compound's gap is typically 0.6 to 1.1 eV too narrow, and can close."], "values": {"formation_energy_eV_per_atom": -0.259, "energy_above_hull_meV_per_atom": 245, "cohesive_energy_eV_per_atom": 5.01, "band_gap_eV": 1.89, "gap_is_direct": false, "least_direct_gap_eV": 1.92, "density_g_per_cm3": 2.78, "volume_Å3_per_atom": 9.56, "magnetic_order": "none", "covalent_groups_of_non_metals_per_formula_unit": {"C10H2O8": 1, "C6H8N2": 2}, "dimensions_of_bonding": 3, "is_polar": false, "nearest_neighbours_Å": {"C–H": 1.08, "C–O": 1.24, "C–N": 1.33, "C–C": 1.39, "Ag–N": 2.2}, "neighbours": {"Ag1 and Ag2": "1 N at 2.20 to 2.24 Å, 4 O at 2.28 to 2.65 Å and 1 Ag at 3.03 Å", "C1 and C10": "2 O at 1.24 to 1.28 Å (123 to 127° apart) and 1 C at 1.50 to 1.51 Å", "C2 and C7": "3 H at 1.09 to 1.10 Å and 1 C at 1.48 to 1.49 Å", "C3 and C6": "1 N at 1.34 to 1.35 Å and 2 C at 1.39 to 1.49 Å", "C4 and C5": "1 H at 1.09 Å, 1 N at 1.33 to 1.34 Å and 1 C at 1.39 Å (N–C–C 122°)", "C8": "1 H at 1.08 Å and 2 C at 1.39 and 1.40 Å (C–C–C 122°)", "C9 and C11": "3 C at 1.39 to 1.51 Å", "O1 and O2": "1 C at 1.26 Å and 2 Ag at 2.36 to 2.57 Å", "O3": "1 C at 1.24 Å and 1 Ag at 2.65 Å (C–O–Ag 86°)", "O4": "1 C at 1.28 Å and 3 Ag (1 at 2.28, 1 at 2.39 and 1 at 2.53 Å)", "N1 and N2": "2 C at 1.33 to 1.35 Å (118 to 119° apart) and 1 Ag at 2.20 to 2.24 Å", "H1, H2, H3, H4, H5, H6, H7, H8 and H9": "1 C at 1.08 to 1.10 Å"}, "shortest_distances_of_other_pairs_Å": {"Ag–C": 2.85}, "lowest_mixture_of_other_formulas": [{"formula": "C", "share_of_atoms": 0.348}, {"formula": "(NH4)4(CO3)(HCO3)2·H2O", "space_group": "Fmm2", "share_of_atoms": 0.33, "formation_energy_eV_per_atom": -0.915, "structure_is_from": "the Materials Project"}, {"formula": "(NH4)2CO3·H2O", "space_group": "Pnma", "share_of_atoms": 0.152, "formation_energy_eV_per_atom": -0.855, "structure_is_from": "OQMD"}, {"formula": "NH4CH2O2N", "space_group": "Ibam", "share_of_atoms": 0.098, "formation_energy_eV_per_atom": -0.731, "structure_is_from": "the Materials Project"}, {"formula": "Ag", "share_of_atoms": 0.071}], "energy_above_that_mixture_meV_per_atom": 245}, "structure": {"cell": {"a": 6.262, "b": 9.057, "c": 10.634, "alpha": 64.05, "beta": 81.54, "gamma": 83.21}, "sites": [["Ag", "2i", 0.1539, 0.133, 0.2656], ["Ag", "2i", 0.2861, 0.0095, 0.6351], ["C", "2i", 0.1874, 0.7561, 0.5206], ["C", "2i", 0.2075, 0.4034, 0.9232], ["C", "2i", 0.2279, 0.2321, 0.9368], ["C", "2i", 0.2416, 0.9515, 0.0718], ["C", "2i", 0.2576, 0.2018, 0.8174], ["C", "2i", 0.2739, 0.9218, 0.9525], ["C", "2i", 0.2998, 0.7542, 0.9579], ["C", "2i", 0.3129, 0.5412, 0.4359], ["C", "2i", 0.3563, 0.6279, 0.5092], ["C", "2i", 0.3785, 0.3262, 0.3493], ["C", "2i", 0.4518, 0.4136, 0.4261], ["O", "2i", 0.0861, 0.8378, 0.4151], ["O", "2i", 0.1588, 0.7664, 0.6368], ["O", "2i", 0.2959, 0.4111, 0.2382], ["O", "2i", 0.3934, 0.1687, 0.4047], ["N", "2i", 0.2183, 0.1039, 0.0644], ["N", "2i", 0.2797, 0.0504, 0.8249], ["H", "2i", 0.0777, 0.4752, 0.8593], ["H", "2i", 0.175, 0.7393, 0.9028], ["H", "2i", 0.1782, 0.4041, 0.0266], ["H", "2i", 0.1637, 0.5724, 0.3869], ["H", "2i", 0.2318, 0.8513, 0.1768], ["H", "2i", 0.2627, 0.3033, 0.7132], ["H", "2i", 0.2906, 0.6579, 0.0652], ["H", "2i", 0.3564, 0.4653, 0.8695], ["H", "2i", 0.4547, 0.7378, 0.901]], "relaxed_in": "r²SCAN+rVV10", "before_relaxation": {"source": "a measured one from the Crystallography Open Database", "space_group": "P-1", "cell": {"a": 6.483, "b": 9.222, "c": 10.555, "alpha": 64.5, "beta": 81.42, "gamma": 80.98}, "sites": [["Ag", "2i", 0.1679, 0.1393, 0.2686], ["Ag", "2i", 0.2673, 0.0096, 0.6262], ["C", "2i", 0.191, 0.7586, 0.5189], ["C", "2i", 0.2039, 0.4015, 0.9198], ["C", "2i", 0.2271, 0.231, 0.9337], ["C", "2i", 0.2447, 0.9566, 0.0695], ["C", "2i", 0.2522, 0.1992, 0.8151], ["C", "2i", 0.2716, 0.9248, 0.951], ["C", "2i", 0.2981, 0.758, 0.9572], ["C", "2i", 0.3178, 0.5431, 0.4349], ["C", "2i", 0.358, 0.628, 0.5085], ["C", "2i", 0.3849, 0.3276, 0.3489], ["C", "2i", 0.4557, 0.4152, 0.425], ["O", "2i", 0.0999, 0.8447, 0.4097], ["O", "2i", 0.1529, 0.7656, 0.6371], ["O", "2i", 0.3033, 0.4103, 0.2376], ["O", "2i", 0.4077, 0.1734, 0.4051], ["N", "2i", 0.2222, 0.1076, 0.0627], ["N", "2i", 0.2726, 0.0497, 0.8217], ["H", "2i", 0.0811, 0.4592, 0.8727], ["H", "2i", 0.1881, 0.7462, 0.9119], ["H", "2i", 0.1904, 0.401, 0.0118], ["H", "2i", 0.1946, 0.5726, 0.3906], ["H", "2i", 0.2419, 0.87, 0.1578], ["H", "2i", 0.255, 0.2859, 0.7269], ["H", "2i", 0.2919, 0.6806, 0.0539], ["H", "2i", 0.3253, 0.4533, 0.866], ["H", "2i", 0.4315, 0.7402, 0.9099]]}}, "measured": ["Measured at 173 K: a = 6.483 Å, b = 9.222 Å, c = 10.555 Å, α = 64.50°, β = 81.42° and γ = 80.98° (Wang et al., CrystEngComm, 2014; COD 7215452). The relaxed volume is 4.4% smaller. In the measured cell, the relaxed fractional coordinates put every atom but H within 0.17 Å of its measured place, and every H within 0.26 Å. A measured place of H is often rough, above all where it was found with X-rays, which hardly see H and put it too near the atom that it is bonded to."], "notes_on_the_results": {"notes": ["DFT reaches this structure both by itself and after a learned potential has taken the relaxation's first steps. No distortion of lower symmetry was looked for, except any that an order of spins or orbitals brings, so the crystal may be unstable against one.", "Through its 4 O and 1 N, Ag1 shares an edge with 1 Ag, and corners with 2 Ag (Ag–O–Ag 98 to 108°). Through its 4 O and 1 N, Ag2 shares edges with 2 Ag, and corners with 2 Ag (Ag–O–Ag 98 to 108°). That count leaves out C.", "No moments survive from a start with parallel spins.", "The band gap is indirect, from a point near k = (−0.19, 0.31, 0.39) to the zone-boundary point k = (0, 0, 0.5). The least direct gap lies at a point near k = (−0.1, 0.32, 0.4). Here k is in the reciprocal axes of the conventional cell."]}, "run_times": {"relaxation_and_ground_state": ["The learned potential PET-MAD, first guess at the structure, which DFT may not use (56 atoms): 50 s on 4 vCPUs (AMD EPYC).", "r²SCAN+rVV10 single point, 3 runs (56 atoms): from 16 s (24 k-points, spin-polarised) to 21 s (80 k-points) on 16 vCPUs (AMD EPYC), summing to 58 s.", "r²SCAN+rVV10 relaxation, 2 runs (56 atoms): 27 s (12 k-points, 11 steps) and 41 s (24 k-points, 14 steps) on 16 vCPUs (AMD EPYC).", "r²SCAN+rVV10 single point with band energies, 2 runs (56 atoms, 24 k-points): 13 s (bands at 37 k-points) and 34 s (bands at 85 k-points) on 16 vCPUs (AMD EPYC).", "Together these used 49 vCPU-minutes."]}}